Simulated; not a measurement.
{"formula": "Sc7GaS5", "space_group": "Cmcm", "property": "Bader charges", "method": {"name": "r²SCAN, with Bader's analysis of the density", "program": "our DFT code", "known_error": "In our tests on over 100 crystals, our DFT code's and VASP's mean charges of an element differed by 0.01 e in the median, and by about 0.3 e at most, in perchlorates, where our DFT code's match a calculation with all the electrons."}, "notes": ["Sites are numbered by element in the order of the structure's list, and are given only where an element's atoms differ by 0.05 e or more.", "A Bader charge is not an oxidation state: in a salt it's usually smaller, and in an alloy it also counts how the atoms share the space.", "Our own script averages the atoms' charges, and gives any maximum of the density on a bond between two like atoms of a non-metal or metalloid to those atoms.", "Electrons between the atoms, as in an electride, count as an atom's unless the density has a maximum there."], "structure": {"cell": {"a": 3.651, "b": 12.184, "c": 21.807}, "sites": [["Sc", "4c", 0, 0.4789, 0.25], ["Sc", "8f", 0, 0.0921, 0.6127], ["Sc", "8f", 0, 0.1826, 0.177], ["Sc", "8f", 0, 0.3607, 0.5359], ["Ga", "4c", 0, 0.8077, 0.25], ["S", "4a", 0, 0, 0], ["S", "8f", 0, 0.275, 0.0723], ["S", "8f", 0, 0.4516, 0.6412]], "relaxed_in": "r²SCAN", "starting_structure": "a calculated one from the Alexandria database"}, "values": {"mean_charges_e": {"Sc": 1.49, "Ga": -2.16, "S": -1.65}, "charges_of_unlike_sites_e": {"Sc1": 1.37, "Sc2": 1.58, "Sc3": 1.29, "Sc4": 1.64, "S1": -1.55, "S2": -1.66, "S3": -1.68}, "mean_basin_volumes_Å3": {"Sc": 12.2, "Ga": 34.3, "S": 24.6}}, "ground_state": {"method": "r²SCAN", "program": "our DFT code", "energy_above_hull_meV_per_atom": 5, "magnetic_order": "none"}, "run_times": {"this_property": ["Our DFT code, r²SCAN single point with Bader charges (26 atoms, 216 k-points): 37 s on 16 vCPUs (AMD EPYC)."]}}